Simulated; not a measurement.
{"formula": "TlGeBr3", "space_group": "Pnma", "property": "orbital make-up of the electronic states", "method": {"name": "r²SCAN+rVV10, with Löwdin's projections of the states", "program": "our DFT code", "known_error": "In our tests on 61 crystals, our DFT code and VASP agreed within 0.05 eV on a centre and 1 point on a share nine times in ten, but another choice of orbitals often changes a share by 10 to 60% of itself, and typically moves a centre by 0.1 eV, or by 0.3 for an early metal's d and 0.7 for a metal's p."}, "notes": ["Our DFT code projects the states on free atoms' orbitals, made orthogonal by Löwdin's method, and our own script averages over energy, so counts and shares are approximate.", "A shell's centre is the mean energy of the middle 80% of its filled states, over all its element's atoms, and its marks are the means around their 10% and 90% points. Its count includes its share of the bonds, so a formally empty shell has one too.", "Energies are from the valence-band top, and states are counted down to −17 eV. A shell may have gaps between its marks, so its centre is a mean and needn't be a level. Weight in a distant band can pull a mark far out, and the centre too.", "The shares of the highest filled and the lowest empty state are means over any states that are degenerate with them. Those within 0.3 eV can differ, since a flatter band nearby can outweigh that state.", "The rest of the states lies in shells that aren't named, such as most elements' outer s, or in no orbital, as between the atoms.", "These states are calculated without spin–orbit coupling, which would split Br 4p and Tl 6p.", "The remaining notes are on the crystal's structure and ground state.", "Without spin–orbit coupling, the gap in r²SCAN+rVV10 of a halide of Tl or Pb is typically about 10% too narrow."], "structure": {"cell": {"a": 9.195, "b": 4.144, "c": 15.565}, "sites": [["Tl", "4c", 0.0875, 0.25, 0.1671], ["Ge", "4c", 0.3426, 0.25, 0.9351], ["Br", "4c", 0.2011, 0.25, 0.7938], ["Br", "4c", 0.3333, 0.25, 0.5018], ["Br", "4c", 0.4739, 0.25, 0.1239]], "relaxed_in": "r²SCAN+rVV10", "starting_structure": "a calculated one from the Materials Project"}, "values": {"filled_shells": {"Tl 6s": {"electrons_per_atom": 2.0, "centre_eV": -3.92, "lower_mark_eV": -5.3, "upper_mark_eV": -1.1}, "Tl 6p": {"electrons_per_atom": 0.8, "centre_eV": null, "lower_mark_eV": null, "upper_mark_eV": -1.6}, "Ge 4s": {"electrons_per_atom": 2.0, "centre_eV": -6.1, "lower_mark_eV": -8.9, "upper_mark_eV": -0.3}, "Ge 4p": {"electrons_per_atom": 1.6, "centre_eV": null, "lower_mark_eV": null, "upper_mark_eV": -2.0}, "Br 4p": {"electrons_per_atom": 5.3, "centre_eV": -2.24, "lower_mark_eV": -4.4, "upper_mark_eV": -0.9}}, "shares_within_0.3_eV_of_the_valence_band_top_percent": {"Br 4p": 71, "Ge 4s": 22, "Ge 4p": 2, "Tl 6s": 2, "Tl 6p": 1, "the rest": 1}, "shares_within_0.3_eV_of_the_conduction_band_bottom_percent": {"Ge 4p": 45, "Tl 6p": 33, "Br 4p": 8, "the rest": 13}, "shares_of_the_highest_filled_state_percent": {"Br 4p": 74, "Ge 4s": 22, "Ge 4p": 2, "Tl 6p": 1, "the rest": 1}, "shares_of_the_lowest_empty_state_percent": {"Ge 4p": 60, "Tl 6p": 19, "Br 4p": 5, "the rest": 15}}, "ground_state": {"method": "r²SCAN+rVV10", "program": "our DFT code", "energy_above_hull_meV_per_atom": 0, "magnetic_order": "none"}, "notes_on_the_results": {"notes": ["Part of Tl 6p lies far down, among the s bands, which pull its lower mark down to −14.8 eV, and can pull its centre too, which comes out at −4.92 eV, so neither is given as a value.", "Part of Ge 4p lies far down, among the s bands, which pull its lower mark down to −13.5 eV, and can pull its centre too, which comes out at −4.17 eV, so neither is given as a value."]}, "run_times": {"this_property": ["Our DFT code, r²SCAN+rVV10 single point with density of states (20 atoms, 54 k-points, 336-point k-mesh for the density of states): 95 s on 16 vCPUs (Intel Xeon)."]}}